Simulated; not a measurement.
{"formula": "Y6Ag2Al", "space_group": "Immm", "property": "relaxed structure and formation energy", "method": {"name": "r²SCAN", "program": "dft", "known_error": "On alloys and other crystals with few anions or none in our tests, it missed measured formation enthalpies by 0.05 eV per atom and volumes by 1.5% on average. Its competing phases and elements may have used any of our builds. Put on one zero, their energies agreed within 0.13 meV per atom in nine of ten, but about one magnetic run in fifty ended in another state."}, "notes": ["A learned potential took the relaxation's first steps, and DFT finished it. No distortion of lower symmetry was looked for, except any that an order of spins or orbitals brings, so the crystal may be unstable against one.", "The hull is built from a list of measured and predicted phases of these elements, in the same method. Most of those were relaxed by a learned potential and then loosely by DFT, which in a few left the potential's cell as it was.", "In our tests the cohesive energies of 22 transition metals missed by 0.4 eV per atom on average, and a compound carries its elements' errors in proportion.", "The states at the Fermi level are averaged over about 0.1 eV.", "A label such as Y1 counts that element's sites, in the structure's order.", "The formation energy is relative to hcp Y (ferromagnetic in r²SCAN, unlike the real metal; the moments lower that metal by about 40 meV per Y atom), fcc Ag and fcc Al.", "Our list of phases has no other structure of this formula, so none was compared."], "caution": "Some of these results are doubtful; see the notes after them.", "structure": {"cell": {"a": 9.863, "b": 9.897, "c": 10.178}, "sites": [["Y", "8l", 0, 0.2176, 0.1738], ["Y", "8m", 0.3036, 0, 0.2417], ["Y", "8n", 0.3207, 0.2711, 0], ["Ag", "4e", 0.1466, 0, 0], ["Ag", "4i", 0, 0, 0.3675], ["Al", "2b", 0, 0.5, 0.5], ["Al", "2d", 0.5, 0, 0.5]], "relaxed_in": "r²SCAN", "before_relaxation": {"source": "a calculated one from the Alexandria database", "space_group": "Immm", "cell": {"a": 9.801, "b": 10.021, "c": 10.093}, "sites": [["Y", "8l", 0, 0.224, 0.1737], ["Y", "8m", 0.3018, 0, 0.2464], ["Y", "8n", 0.3216, 0.2671, 0], ["Ag", "4e", 0.1459, 0, 0], ["Ag", "4i", 0, 0, 0.3654], ["Al", "2b", 0, 0.5, 0.5], ["Al", "2d", 0.5, 0, 0.5]]}}, "values": {"formation_energy_eV_per_atom": -0.218, "energy_above_hull_meV_per_atom": 41, "cohesive_energy_eV_per_atom": 4.0, "band_gap_eV": 0.0, "states_at_fermi_level_per_eV_per_atom": 0.88, "unenhanced_sommerfeld_coefficient_mJ_per_K2_per_mol_of_atoms": 2.07, "density_g_per_cm3": 5.19, "volume_Å3_per_atom": 27.6, "magnetic_order": "ferromagnetic", "kind_of_order_is_decided_in_this_method": false, "net_moment_μB_per_formula_unit": 0.38, "dimensions_of_bonding": 3, "is_polar": false, "nearest_neighbours_Å": {"Ag–Ag": 2.7, "Y–Ag": 2.91, "Y–Al": 3.13}, "neighbours": {"Y1": "3 Ag (1 at 2.92 and 2 at 3.14 Å), 1 Al at 3.31 Å and 9 Y at 3.51 to 3.76 Å", "Y2": "2 Ag at 2.91 and 3.26 Å, 2 Al at 3.13 and 3.27 Å and 8 Y at 3.51 to 3.75 Å", "Y3": "3 Ag (2 at 3.17 and 1 at 3.19 Å), 2 Al at 3.21 and 3.89 Å and 9 Y at 3.54 to 3.76 Å", "Ag1": "1 Ag at 2.89 Å, 8 Y (2 at 2.91, 4 at 3.14 and 2 at 3.19 Å) and 1 Al at 3.49 Å", "Ag2": "1 Ag at 2.70 Å and 8 Y (2 at 2.92, 4 at 3.17 and 2 at 3.26 Å)", "Al1": "8 Y (4 at 3.13 and 4 at 3.21 Å) and 2 Ag at 3.49 Å", "Al2": "12 Y (4 at 3.27, 4 at 3.31 and 4 at 3.89 Å) [distorted icosahedron]"}, "lowest_mixture_of_other_formulas": [{"formula": "Y2Ag", "space_group": "Pnma", "share_of_atoms": 0.667, "formation_energy_eV_per_atom": -0.221, "structure_is_by_analogy": true}, {"formula": "Y2Al", "space_group": "Pnma", "share_of_atoms": 0.333, "formation_energy_eV_per_atom": -0.336, "structure_is_from": "the Materials Project"}], "energy_above_that_mixture_meV_per_atom": 41}, "notes_on_the_results": {"notes": ["The magnetic order is undecided, since the lowest states are too close to rank with confidence. DFT often gives a metal weak moments that the real one lacks, so this one's may not be real."]}, "run_times": {"relaxation_and_ground_state": ["The learned potential PET-MAD, first guess at the structure, which DFT may not use (18 atoms): 13 s on 4 vCPUs (Intel Xeon).", "r²SCAN single point, 2 runs (18 atoms): 22 s (4×4×4 k-mesh, light settings) and 1.7 min (3×3×3 k-mesh, spin-polarised) on 4 vCPUs (Intel Xeon).", "r²SCAN single point, 9 runs (18 atoms): from 14 s (192 k-points) to 1.8 min (192 k-points, spin-polarised) on 16 vCPUs (Intel Xeon), summing to 6.2 min.", "r²SCAN relaxation (18 atoms, 96 k-points, 5 steps): 26 s on 16 vCPUs (Intel Xeon).", "r²SCAN single point with band energies (18 atoms, 192 k-points, bands at 107 k-points, spin-polarised): 66 s on 16 vCPUs (Intel Xeon).", "Together these used 2.2 vCPU-hours."]}}